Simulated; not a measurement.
{"formula": "La3LuCu2O8", "space_group": "P4mm", "property": "magnetic ordering temperature, exchange couplings and magnons", "method": {"name": "r²SCAN linear response, with a classical Monte Carlo", "program": "The DFT code and UppASD 6.0.2"}, "notes": ["The spins are turned slightly, with all the electrons free to relax, and the energy is mapped on E = −Σ J e·e over pairs of unit vectors, so a positive J favours parallel spins.", "The response leaves out the U with which the crystal was relaxed.", "The Curie–Weiss temperature is much rougher than an ordering temperature, and can have the wrong sign where couplings compete.", "A coupling's neighbours are the number of such pairs that an atom of its first site has, on average.", "With the same couplings, quantum spins S would have mean-field and Curie–Weiss temperatures (S + 1)/S times as large as these classical ones.", "An element's sites are numbered as they come in the structure.", "The remaining notes are on the crystal's structure and ground state.", "In our tests on ten oxides and oxychlorides of divalent Cu, the gap in r²SCAN with a U missed measured ones by 0.4 eV on average, and was from 1.0 too narrow to 0.4 too wide.", "r²SCAN+U can choose the wrong magnetic order, or give one to a crystal that really has none."], "caution": "Some of these results are doubtful; see the notes after them.", "values": {"neel_temperature_K": 162, "mean_field_temperature_K": 374, "curie_weiss_temperature_K": -331, "model_keeps_the_order": true, "magnon_bandwidth_meV": 492, "fastest_magnon_speed_km_per_s": 130, "mean_spins_with_what_they_induce_μB": {"Cu1": 0.62, "Cu2": 0.6}, "chief_couplings": [{"pair": "Cu1–Cu1", "distance_Å": 3.95, "neighbours": 4, "spins": "opposed", "J_meV": -20.2}, {"pair": "Cu1–Cu1", "distance_Å": 5.58, "neighbours": 4, "spins": "parallel", "J_meV": 7.3}, {"pair": "Cu1–Cu1", "distance_Å": 7.89, "neighbours": 4, "spins": "parallel", "J_meV": -7.1}, {"pair": "Cu2–Cu2", "distance_Å": 3.95, "neighbours": 4, "spins": "opposed", "J_meV": -19.3}, {"pair": "Cu2–Cu2", "distance_Å": 5.58, "neighbours": 4, "spins": "parallel", "J_meV": 7.6}, {"pair": "Cu2–Cu2", "distance_Å": 7.89, "neighbours": 4, "spins": "parallel", "J_meV": -9.1}]}, "structure": {"cell": {"a": 3.946, "c": 12.315}, "sites": [["La", "1a", 0, 0, 0], ["La", "1a", 0, 0, 0.3051], ["La", "1b", 0.5, 0.5, 0.5159], ["Lu", "1b", 0.5, 0.5, 0.8068], ["Cu", "1a", 0, 0, 0.6723], ["Cu", "1b", 0.5, 0.5, 0.1521], ["O", "2c", 0.5, 0, 0.1515], ["O", "2c", 0.5, 0, 0.4098], ["O", "2c", 0.5, 0, 0.6684], ["O", "2c", 0.5, 0, 0.8938]], "relaxed_in": "r²SCAN+U (U = 3 eV on Cu)", "starting_structure": "a guess, made by putting other elements into another crystal's structure, and relaxing or resizing it with learned potentials"}, "ground_state": {"method": "r²SCAN+U", "program": "dft", "energy_above_hull_meV_per_atom": 37, "magnetic_order": "antiferromagnetic"}, "notes_on_the_results": {"notes": ["In this calculation it is an insulator, with a gap of 0.12 eV. That is judged on a k-mesh, between whose points so narrow a gap may close.", "All of one atom's couplings add up to: Cu1 +96.8, Cu2 +89.1 meV. In such a sum each counts as positive where it favours this order. The model fades them out between 7 and 14 Å, and each sum is of the faded ones, though the chief couplings are given whole. In the model, parallel spins lie 89 meV per spin above this order, with the structure held.", "This order isn't quite stable in the model, but cooling it in UppASD finds nothing that is lower by a thousandth of its energy.", "In one direction its order has next to no stiffness, since its layers or chains are hardly coupled or since couplings cancel, and a lone layer or chain of such spins never quite orders. So the Monte Carlo's figure is only an estimate: the temperature at which the order spreads across the finite sample that was simulated, or across one of its layers. Whether and where the real crystal orders would depend on its anisotropy and on quantum fluctuations, which are left out.", "The magnons are from linear spin-wave theory without anisotropy. The long waves' speed in the slowest direction couldn't be settled. The highest magnons lie above this calculation's gap of about 0.12 eV, though the theory assumes that they lie far below the electrons' own excitations. So their bandwidth may be far too high.", "The response is on a k-mesh of 72 points, with a smearing of 0.05 eV. The DFT code warned that this smearing is too wide for a gap on that mesh, so the couplings may be far from those at 0 K. The DFT code warned that this mesh is coarse for partly filled bands, so the couplings may be far off.", "On Cu, r²SCAN's magnons are probably too high, as Sr₂CuO₂Cl₂'s are by nearly half."]}, "run_times": {"this_property": ["r²SCAN single point (28 atoms, 75 k-points, spin-polarised, light settings): 51 s on 16 vCPUs (Intel Xeon).", "r²SCAN single point with exchange couplings (28 atoms, 72 k-points, spin-polarised): 3.1 min on 16 vCPUs (Intel Xeon).", "UppASD, classical Heisenberg Monte Carlo temperature scan with the model's ground state and spin waves (4 spins and 236 couplings per cell, supercells of some thousands of spins): 3.4 min on 2 vCPUs (AMD EPYC).", "Together these used 70 vCPU-minutes."]}}